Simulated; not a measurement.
{"formula": "Ca3LaGa4", "space_group": "P4/mmm", "property": "relaxed structure and formation energy", "method": {"name": "r²SCAN", "program": "dft", "known_error": "On alloys and other crystals with few anions or none in our tests, it missed measured formation enthalpies by 0.05 eV per atom and volumes by 1.5% on average. Its competing phases and elements may have used any of our builds. Put on one zero, their energies agreed within 0.13 meV per atom in nine of ten, but about one magnetic run in fifty ended in another state."}, "notes": ["A learned potential took the relaxation's first steps, and DFT finished it. No distortion of lower symmetry was looked for, except any that an order of spins or orbitals brings, so the crystal may be unstable against one.", "The hull is built from a list of measured and predicted phases of these elements, in the same method. Most of those were relaxed by a learned potential and then loosely by DFT, which in a few left the potential's cell as it was.", "The states at the Fermi level are averaged over about 0.1 eV.", "A label such as Ca1 counts that element's sites, in the structure's order.", "The formation energy is relative to fcc Ca, double hcp La and α-Ga.", "Our list of phases has no other structure of this formula, so none was compared."], "values": {"formation_energy_eV_per_atom": -0.517, "energy_above_hull_meV_per_atom": 79, "cohesive_energy_eV_per_atom": 3.21, "band_gap_eV": 0.0, "states_at_fermi_level_per_eV_per_atom": 0.57, "unenhanced_sommerfeld_coefficient_mJ_per_K2_per_mol_of_atoms": 1.35, "density_g_per_cm3": 4.46, "volume_Å3_per_atom": 25.03, "magnetic_order": "none", "dimensions_of_bonding": 3, "is_polar": false, "nearest_neighbours_Å": {"Ca–Ga": 3.15, "La–Ga": 3.23}, "neighbours": {"Ca1": "8 Ga at 3.15 Å and 6 Ca (4 at 3.67 and 2 at 3.71 Å)", "Ca2": "8 Ga at 3.23 Å, 4 La at 3.67 Å and 2 Ca at 3.71 Å", "Ca3": "8 Ga at 3.15 Å, 4 Ca at 3.67 Å and 2 La at 3.71 Å", "La": "8 Ga at 3.23 Å and 6 Ca (4 at 3.67 and 2 at 3.71 Å)", "Ga": "6 Ca (4 at 3.15 and 2 at 3.23 Å) and 2 La at 3.23 Å"}, "shortest_distances_of_other_pairs_Å": {"Ga–Ga": 3.57}, "lowest_mixture_of_other_formulas": [{"formula": "Ca8Ga7", "space_group": "P2_13", "share_of_atoms": 0.399, "formation_energy_eV_per_atom": -0.519, "structure_is_by_analogy": true}, {"formula": "LaGa2", "space_group": "P6/mmm", "share_of_atoms": 0.375, "formation_energy_eV_per_atom": -0.819, "structure_is_from": "the Materials Project"}, {"formula": "Ca28Ga11", "space_group": "Imm2", "share_of_atoms": 0.226, "formation_energy_eV_per_atom": -0.362, "structure_is_from": "the Materials Project"}], "energy_above_that_mixture_meV_per_atom": 79}, "structure": {"cell": {"a": 5.194, "c": 7.423}, "sites": [["Ca", "1a", 0, 0, 0], ["Ca", "1b", 0, 0, 0.5], ["Ca", "1c", 0.5, 0.5, 0], ["La", "1d", 0.5, 0.5, 0.5], ["Ga", "4i", 0, 0.5, 0.2405]], "relaxed_in": "r²SCAN", "before_relaxation": {"source": "a calculated one from the Alexandria database", "space_group": "P4/mmm", "cell": {"a": 5.223, "c": 7.443}, "sites": [["Ca", "1a", 0, 0, 0], ["Ca", "1b", 0, 0, 0.5], ["Ca", "1c", 0.5, 0.5, 0], ["La", "1d", 0.5, 0.5, 0.5], ["Ga", "4i", 0, 0.5, 0.2419]]}}, "notes_on_the_results": {"notes": ["No moments survive from a start with parallel spins."]}, "run_times": {"relaxation_and_ground_state": ["The learned potential PET-MAD, first guess at the structure, which DFT may not use (8 atoms): 15 s on 4 vCPUs (AMD EPYC).", "r²SCAN single point, 4 runs (8 atoms): from 7 s (150 k-points, light settings) to 15 s (490 k-points) on 4 vCPUs (AMD EPYC), summing to 42 s.", "r²SCAN relaxation (8 atoms, 245 k-points, 5 steps): 17 s on 4 vCPUs (AMD EPYC).", "r²SCAN relaxation (8 atoms, 490 k-points, 4 steps): 11 s on 16 vCPUs (AMD EPYC).", "r²SCAN single point with band energies (8 atoms, 216 k-points, bands at 123 k-points): 11 s on 16 vCPUs (AMD EPYC).", "Together these used 11 vCPU-minutes."]}}